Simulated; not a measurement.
{"formula": "C2H5N9O", "space_group": "P2_1/c", "property": "refractive index and optical absorption", "method": {"name": "r²SCAN+rVV10 by independent particles, moved to HSE06's gap, without excitons, local fields, phonons or spin–orbit coupling", "program": "dft", "known_error": "In our tests on three crystals of molecules or rare-gas atoms the refractive index was 6 to 9% too high, partly because their relaxed cells are denser than the measured ones."}, "notes": ["Local fields, which are strong in a molecule or a molecular ion, would lower the index most along its bonds, and can halve the birefringence, though they hardly changed a carbonate's.", "The onsets rest on HSE06's gap, which is too narrow in such crystals, and leave out excitons, which lower a real edge and so take back much of that error, or reverse it. In our two tests, that gap lay 0.3 and 0.4 eV above the measured edge of absorption.", "Coordinates of k are in the reciprocal axes of the conventional cell.", "The remaining notes are on the crystal's structure and ground state.", "In a crystal of molecules, the gap in r²SCAN+rVV10 was typically 35 to 45% narrower than by G₀W₀ in our tests."], "structure": {"cell": {"a": 9.255, "b": 10.466, "c": 6.559, "beta": 90.31}, "sites": [["C", "4e", 0.1594, 0.1317, 0.4359], ["C", "4e", 0.3307, 0.5236, 0.8289], ["H", "4e", 0.1235, 0.561, 0.9372], ["H", "4e", 0.1368, 0.6413, 0.3759], ["H", "4e", 0.2851, 0.5689, 0.3211], ["H", "4e", 0.3136, 0.7324, 0.8007], ["H", "4e", 0.3432, 0.2502, 0.3563], ["O", "4e", 0.2265, 0.6456, 0.2981], ["N", "4e", 0.0305, 0.1664, 0.5048], ["N", "4e", 0.0337, 0.2049, 1.0128], ["N", "4e", 0.1562, 0.1603, 0.955], ["N", "4e", 0.1982, 0.0093, 0.3995], ["N", "4e", 0.2382, 0.2376, 0.406], ["N", "4e", 0.3722, 0.6437, 0.7903], ["N", "4e", 0.4383, 0.056, 0.2877], ["N", "4e", 0.454, 0.0198, 0.7773], ["N", "4e", 0.4914, 0.1382, 0.7767]], "relaxed_in": "r²SCAN+rVV10", "starting_structure": "a measured one from the Crystallography Open Database"}, "values": {"refractive_index_at_long_wavelengths": 1.72, "electronic_permittivity": 2.96, "refractive_index_at_589_nm": 1.75, "refractive_index_at_589_nm_by_polarisation": {"at 21° from c": 1.45, "at 21° from a": 1.88, "along b": 1.88}, "birefringence_at_long_wavelengths": 0.4, "birefringence_at_589_nm": 0.428, "abbe_number": 35, "onset_of_direct_absorption_at_1_per_μm_eV": 5.2, "onset_above_band_gap_eV": 0.04, "onset_of_direct_absorption_at_10_per_μm_eV": 5.23, "direct_absorption_at_589_nm_per_μm": 0, "efficiency_of_an_ideal_solar_cell_0.5_μm_thick_by_direct_absorption_percent": 0.0}, "ground_state": {"method": "r²SCAN+rVV10", "program": "dft", "energy_above_hull_meV_per_atom": 263, "magnetic_order": "none"}, "notes_on_the_results": {"notes": ["Every transition is moved up by 1.02 eV, which makes the least direct gap 5.20 eV, as in HSE06. The band gap in HSE06 is 5.16 eV, and without phonons nothing is absorbed between the two.", "The transition across r²SCAN+rVV10's least direct gap, at a point near k = (0.22, 0.11, −0.07), is weak: its Kane energy 2|p|²/m is 0.27 eV, as a mean over polarisations. The first transition at that point whose mean Kane energy is 1 eV or more lies 0.29 eV higher. But absorption is strong just above that gap, so the transition across the least direct gap doesn't describe the edge.", "Some polarisation reaches 1 per μm at 5.20 eV, and at 5.44 eV all of them do, a spread of 0.24 eV. The first polarisation lies along b and the last at 44° from c, 90° apart.", "Up to 12 eV, the mean ε₂, smoothed by 0.1 eV, has peaks of 2.5 at 5.5 eV, 5.8 at 6.4 eV and 3.2 at 7.9 eV.", "The remaining notes are on the crystal's structure and ground state.", "Its volume ends 5% smaller than in the measured structure from which it began. The calculation leaves out thermal and zero-point expansion."]}, "run_times": {"this_property": ["HSE06 single point with band energies (68 atoms, 12 k-points, bands at 8 k-points): 30 s on 16 vCPUs (AMD EPYC).", "r²SCAN+rVV10 single point with independent-particle optics (68 atoms, 36 k-points, 286 bands, k·p interpolation between the k-points): 44 s on 16 vCPUs (AMD EPYC).", "r²SCAN+rVV10 single point with independent-particle optics (68 atoms, 36 k-points, 1 k-point for the optics, 101 empty bands): 28 s on 16 vCPUs (AMD EPYC).", "Together these used 27 vCPU-minutes."]}}